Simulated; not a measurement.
{"formula": "Ca2Fe2O5", "space_group": "Pbam", "property": "refractive index and optical absorption", "method": {"name": "r²SCAN+U by independent particles, moved to HSE06's gap, without excitons, local fields, phonons or spin–orbit coupling", "program": "dft", "known_error": "We have no test on magnets, and in our tests on 54 other crystals with direct gaps over 1.2 eV, it missed the refractive index measured below the gap by 3% on average."}, "notes": ["In a magnet one shift for all transitions is crude, and those within an ion's own shell, which colour many such crystals, are missing.", "The onsets share the error of HSE06's gap. In our tests on 44 magnetic insulators of 3d metals, HSE06 missed the measured gap, mostly an edge of absorption, by 0.7 eV on average, and was usually too wide.", "The remaining notes are on the crystal's structure and ground state.", "In our tests on oxides, the gap in r²SCAN with a U missed measured ones by 0.5 eV on average, and was about as often too wide as too narrow.", "r²SCAN+U can choose the wrong magnetic order, or give one to a crystal that really has none."], "values": {"refractive_index_at_long_wavelengths": 2.1, "electronic_permittivity": 4.4, "refractive_index_at_589_nm": 2.18, "refractive_index_at_589_nm_by_polarisation": {"along a": 2.14, "along b": 2.17, "along c": 2.24}, "birefringence_at_long_wavelengths": 0.086, "birefringence_at_589_nm": 0.105, "abbe_number": 17, "onset_of_direct_absorption_at_1_per_μm_eV": 3.84, "onset_above_band_gap_eV": 0.23, "onset_of_direct_absorption_at_10_per_μm_eV": 4.05, "direct_absorption_at_589_nm_per_μm": 0, "efficiency_of_an_ideal_solar_cell_0.5_μm_thick_by_direct_absorption_percent": 0.2}, "structure": {"cell": {"a": 5.365, "b": 10.072, "c": 3.967}, "sites": [["Ca", "4g", 0.2233, 0.1167, 0], ["Fe", "4h", 0.2469, 0.3614, 0.5], ["O", "2b", 0, 0, 0.5], ["O", "4g", 0.2208, 0.3832, 0], ["O", "4h", 0.0982, 0.6939, 0.5]], "relaxed_in": "r²SCAN+U (U = 2.5 eV on Fe)", "starting_structure": "a calculated one from the Alexandria database"}, "ground_state": {"method": "r²SCAN+U", "program": "dft", "energy_above_hull_meV_per_atom": 40, "magnetic_order": "antiferromagnetic"}, "notes_on_the_results": {"notes": ["Every transition is moved up by 1.03 eV, which makes the least direct gap 3.77 eV, as in HSE06. The band gap in HSE06 is 3.61 eV, and without phonons nothing is absorbed between the two.", "The transition across r²SCAN+U's least direct gap is weak: its Kane energy 2|p|²/m is 0.08 eV, as a mean over polarisations (0.00 along a, 0.25 along b and 0.00 along c). Several states lie at each end, and the Kane energy is summed over those at one end. The first transition at that point whose mean Kane energy is 1 eV or more lies 1.02 eV higher.", "Some polarisation reaches 1 per μm at 3.78 eV, and at 3.87 eV all of them do, a spread of 0.09 eV. By axis, it is first reached at 3.85 eV along a, 3.78 eV along b and 3.87 eV along c.", "Up to 11 eV, the mean ε₂, smoothed by 0.1 eV, has peaks of 3.7 at 4.3 eV, 7.9 at 5.3 eV and 3.9 at 10.3 eV.", "The remaining notes are on the crystal's structure and ground state.", "The crystal lies 40 meV per atom above another structure of this formula, a measured one (COD 7229416) in space group Pnma."]}, "run_times": {"this_property": ["HSE06 single point with band energies (36 atoms, 16 k-points, bands at 5 k-points, spin-polarised): 80 s on 16 vCPUs (AMD EPYC).", "r²SCAN+U single point with independent-particle optics (36 atoms, 96 k-points, 48-point k-mesh for the optics, 341 bands, k·p interpolation between the k-points, spin-polarised): 2.5 min on 16 vCPUs (AMD EPYC).", "r²SCAN+U single point with independent-particle optics (36 atoms, 96 k-points, 1 k-point for the optics, 134 empty bands, spin-polarised): 59 s on 16 vCPUs (AMD EPYC).", "Together these used 76 vCPU-minutes."]}}